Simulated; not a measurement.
{"formula": "Sc6WSb2", "space_group": "P-62m", "property": "optical response and colour of a metal", "method": {"name": "r²SCAN", "program": "dft", "known_error": "In our tests on 21 metals, its reflectance near 633 nm missed the measured one by 4 percentage points in the median, but by 19 to 28 in copper, TiN and AuAl₂, and in an earlier test by 38 in VN."}, "notes": ["The spectrum is that of independent particles, without local fields or spin–orbit coupling. The free electrons' damping isn't calculated, but taken as 0.1 eV. The transitions between bands are smeared by 0.1 eV, and their lifetimes, which would smooth peaks and dips, are left out.", "A reflectance is a flat surface's at normal incidence, and the colour is that of its mirror reflection in daylight. They and ε are means over polarisations. The film is free-standing and has that mean ε, and the sunlight is AM1.5G. The sphere is far smaller than the wavelength, and a value for a range is a mean over photon energy.", "The lowest plasmon is taken as the first energy at which ε₁ rises through zero with an ε₂ under 2, or under 5 if that zero is sharp. The strongest peak of energy loss can lie far higher. Over 8 eV ε₁ often grazes zero, so the plasmon can be many eV wide, and another zero could have counted. Its energy hasn't been tested against measurement."], "values": {"unscreened_plasma_energy_of_free_electrons_eV": 1.19, "least_unscreened_plasma_energy_over_polarisations_eV": 1.01, "polarisation_of_plasmon_and_onset": "across c", "lowest_plasmon_eV": 14.7, "interband_onset_eV": null, "reflectance_percent": {"450 nm": 44, "550 nm": 44, "633 nm": 59, "650 nm": 59}, "permittivity_at_633_nm": {"ε1": -4.1, "ε2": 22}, "interband_ε2": {"0.5 eV": 41, "0.75 eV": 33, "1 eV": 20, "1.25 eV": 25, "1.5 eV": 25, "2 eV": 19, "3 eV": 14, "5 eV": 7.3}, "plasmonic_quality_−ε1/ε2_at_633_nm": 0.19, "colour_CIELAB": {"L*": 74, "a*": 9, "b*": 3, "C*": 9}, "sunlight_absorbed_by_an_opaque_piece_percent": 49, "daylight_through_a_10_nm_film_percent": 31, "width_of_hyperbolic_range_eV": 0.0, "absorption_of_a_small_sphere_in_water_um2_per_um3": {"400 to 700 nm": 16, "700 to 1350 nm": 4.0}, "mean_interband_ε2_from_800_to_2500_nm": 27}, "structure": {"cell": {"a": 7.604, "c": 4.123}, "sites": [["Sc", "3f", 0.3949, 0, 0], ["Sc", "3g", 0.7623, 0, 0.5], ["W", "1a", 0, 0, 0], ["Sb", "2d", "1/3", "2/3", 0.5]], "relaxed_in": "r²SCAN", "starting_structure": "a calculated one from the Alexandria database"}, "ground_state": {"method": "r²SCAN", "program": "dft", "energy_above_hull_meV_per_atom": 33, "magnetic_order": "none"}, "notes_on_the_results": {"notes": ["The free electrons' plasma energy is 1.19 eV (1.3 across c and 1.0 along c). The plasmon is given for light polarised across c, where the crystal conducts best. That polarisation's ε₁ first rises through zero at 2.21 eV, but with an ε₂ of 14 that is too damped to count as a plasmon. The lowest zero that is sharp, or has little loss, is the plasmon at 14.70 eV.", "Up to 8 eV, the mean ε₂ of the transitions between bands has a local peak of 29 at 1.7 eV. For light polarised across c, the ε₂ of the transitions between bands is already over 1 at 0.3 eV, the lowest energy that is looked at, so no onset is given. A clear window, in which it stays under 1 just above the plasmon, is looked for only where the plasmon lies under 5 eV.", "At 633 nm, depending on the polarisation, it reflects 59% across c and 57% along c, a contrast of 2 points.", "The absorption of a small sphere of it in water has no strong, clear peak between 0.5 and 5 eV, but rises to 66 μm² per μm³ by 5 eV. The sphere's plasmon needs ε₁ near −3.5 and a small ε₂.", "From 3.92 eV to 4.23 eV, ε₁ is negative for one polarisation and positive for another, and that is the widest of several such stretches. But to count as hyperbolic it has to be larger in size than ε₂ in both, and no such range is 0.05 eV wide. Within that stretch it comes nearest at 4.13 eV, where ε is 1.9 + 13i across c and −2.0 + 12i along c."]}, "run_times": {"this_property": ["r²SCAN single point with independent-particle optics (9 atoms, 396 k-points, 150 bands, k·p interpolation between the k-points): 95 s on 4 vCPUs (AMD EPYC)."]}}